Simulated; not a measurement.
{"what": "Modifying a surface, as before an etch: added F, on bare 4H-SiC(11-20)", "coverage": "24 F atoms in the cell, which is 22.4 per nm², or 12 for each (1×1) cell of the unreconstructed face", "series": "The coverage changes, through 2, 4, 8, 12, 16, 20, 24 and 32 in the cell.", "method": "Plane-wave PAW DFT in our DFT code, with a smooth cutoff centred on 570 eV, a Γ-centred 3×3 mesh, a dipole correction, and Gaussian smearing of 0.02 eV, extrapolated to zero. Slabs and gases were relaxed in r²SCAN+rVV10. RPBE, rev-vdW-DF2 and HSE06 are single points on the r²SCAN+rVV10 structures and lattice, and of those only rev-vdW-DF2 has dispersion. The cell keeps the untreated lattice, so a modified layer can be strained. Energies have no zero-point, thermal or spin–orbit terms, and none is a barrier. Each slab's energy had a search for lower electronic states, spin-polarised ones included (a lighter one in HSE06). Each gas is the lowest of a few shapes, in each functional's own lowest spin, which needn't be the measured ground state.", "starting_surface": "C₅₆Si₅₆, over 107.2 Å². The slab was cut from the bulk crystal, with 7 atomic layers and a bare, relaxed back. The lowest 3 are held. The best arrangements from annealing with the learned potential PET-MAD-S were at most 0.01 eV lower in DFT.", "search": "Basin hopping with short anneals, on the learned potentials PET-MAD-XS and PET-MAD-S (1.6), which have no spin, tried 12,912 structures, with the added atoms on the surface, in its bonds and beneath it. From the lowest, 400 more were tried on another learned potential. In at least one round the lowest there didn't count, as part of its layer had come off or stood too high. The lowest structures at a neighbouring coverage (after a further search) and with other added elements were also tried here, first on a learned potential. The surface's own atoms could move, but none was added or lost. A structure didn't count if a molecule had come off, if two like added atoms had bonded, if one lay among the held atoms, or if it stood over 6 Å above the starting top. DFT calculated 20 of them and relaxed 11, with PET-MAD-S choosing the optimiser's steps. DFT ranked them without spin, apart from the few that had a search for lower states, and then tried 5 of the others again with spin. The lowest in this cell needn't be the real surface's form, nor one that it can reach.", "known_errors": "This kind's check against measurements passed for structures, and missed for energies and levels. In r²SCAN+rVV10, 25 bond lengths of adatoms on metals, Si and Ge were off by a mean 1.3% (0.03 Å), and the commonest site was right in all 30 layers, though for I on Ni(100) the lowest structure was a rebuilt one, and not the measured overlayer. It overbound H, O, Cl and I on metals by a mean 12% of the bond to the free atom (0.41 eV in 14 cases, against a mark of 8%), and by 28% in the four with a halogen. On those 14, rev-vdW-DF2 erred by 12% and RPBE by 5%. They take the lowest calculated coverage, which can be below the measured one. In r²SCAN+rVV10, eight changes of a work function, ionisation energy or electron affinity were off by a mean 38% (0.51 eV, against a mark of 25%), and 11 of 12 measured signs were right. The largest error was 87% (2.6 eV), for O on diamond, where the search found a rebuilt layer that the real surface needn't have. No binding energy was checked on a semiconductor. Against nine measured enthalpies of reactions among main-group gases, the bare electronic energies were off by a mean 2% (0.16 eV) in r²SCAN+rVV10, 8% in RPBE, 5% in rev-vdW-DF2 and 2% in HSE06. Against four of tungsten's fluorides, which also lack spin–orbit coupling, r²SCAN+rVV10 overbound by a mean 7% (0.9 eV). Removal energies haven't been checked against measurements, and aren't etch rates. They can jump by several eV between coverages, with how well the hole heals. Of about 1,600 whose remaining atoms another calculation also reached, a fifth were over 10% lower with the rest in its lowest known form. RPBE's removal energies can be far below the others'. In one test each on Si, TiN and HfO₂, relaxing the slabs in RPBE at its own volume raised them by 1, 5 and 19% (up to 0.65 eV), which closed under a fifth of that difference. A second search, twice as hard and from another seed, ended over 0.05 eV a cell above or below the first in 3 of 78 plain overlayers, and in 33 of 76 rebuilt layers. Those 33 differed by a median 3% of the mean reaction energy (0.04 eV), and four by over 10%. On the same structures and one k-point, VASP differed from our DFT code by a mean 0.7% in both 173 reaction energies (0.01 eV) and 100 removal energies (0.03 eV). Lower structures can still have been missed. A rebuilt layer's shift of levels depends on the structure that its search ended in, which all the methods share. In 76 such layers a second search moved it by a mean 22% (0.24 eV) in r²SCAN+rVV10, and by up to 2 eV, with a change of sign. It moved 78 plain overlayers' shifts by a mean 4%, and seven of those by 0.05 to 0.5 eV.", "lowest_structure_in_r²SCAN+rVV10": "Back bonds broken in the cell: 18. Added atoms that lie beneath a neighbour: 0. Atoms other than H, N, O, S and halogens that lie over 1.2 Å from the starting places that they best match: 6 C (up to 4.5 Å) and 4 Si (up to 3.8 Å; 4 lifted by over 1.5 Å, and at most 3.0). With so many moved, another matching of the atoms could give far fewer broken and new bonds. New bonds among the surface's own atoms: 8 C–C.", "reaction_energies_eV (negative is downhill)": [{"reaction": "1/2 F₂(g) → F(surface)", "mean_from_the_starting_surface": {"r²SCAN+rVV10": -4.22, "RPBE": -3.69, "rev-vdW-DF2": -3.98, "HSE06": -4.05}, "methods_on_its_sign": "they agree", "mean_from_20_to_24_in_the_cell": {"r²SCAN+rVV10": -4.06, "RPBE": -3.5, "rev-vdW-DF2": -3.86, "HSE06": -3.86}}, {"reaction": "F(g) → F(surface)", "mean_from_the_starting_surface": {"r²SCAN+rVV10": -5.08, "RPBE": -4.67, "rev-vdW-DF2": -5.16, "HSE06": -4.82}, "methods_on_its_sign": "they agree"}, {"reaction": "HF(g) → F(surface) + 1/2 H₂(g)", "mean_from_the_starting_surface": {"r²SCAN+rVV10": -1.41, "RPBE": -0.99, "rev-vdW-DF2": -1.27, "HSE06": -1.14}, "methods_on_its_sign": "they agree"}], "taking_off_an_atom": {"about": "The energy to take one atom of the surface into the gas, alone or with ligands from within 5 Å. PET-MAD-S ranked up to 12 unlike atoms that have enough within that reach, mostly with only their own and the nearest others, and DFT relaxed what the easiest of those left behind. That had no further search, so each value is an upper bound on its reaction's energy in this cell. A lone atom was taken from a modified site. Bonds and moves are net changes, since a like atom can drop into the hole. Only these products were tried.", "from_this_surface": [{"leaves_as": "SiF₃(g)", "its_unpaired_electrons_in_r²SCAN+rVV10": 1, "energy_eV": {"r²SCAN+rVV10": 3.56, "RPBE": 2.24, "rev-vdW-DF2": 3.35, "HSE06": 3.01}, "methods_on_the_sign": "they agree", "bonds_cut": {"C–Si": 1}, "its_ligands": "It had 3 of its 3 ligands already.", "atoms_tried": 6, "largest_move_of_the_rest_Å": 0.37}, {"leaves_as": "SiF₄(g)", "its_unpaired_electrons_in_r²SCAN+rVV10": 0, "energy_eV": {"r²SCAN+rVV10": 2.51, "RPBE": 1.18, "rev-vdW-DF2": 2.18, "HSE06": 1.91}, "methods_on_the_sign": "they agree", "bonds_cut": {"C–Si": 1, "Si–F": 1}, "its_ligands": "It had 3 of its 4 ligands, and took 1 from other atoms.", "atoms_tried": 4, "largest_move_of_the_rest_Å": 1.37}, {"leaves_as": "CF₄(g)", "its_unpaired_electrons_in_r²SCAN+rVV10": 0, "energy_eV": {"r²SCAN+rVV10": 8.8, "RPBE": 6.96, "rev-vdW-DF2": 8.02, "HSE06": 7.79}, "methods_on_the_sign": "they agree", "bonds_cut": {"Si–F": 4, "C–Si": 3, "C–C": 1}, "net_bonds_gained_by_the_rest": {"Si–F": 1, "Si–Si": 2, "C–Si": 1}, "its_ligands": "It had none of its 4 ligands, and took 4 from other atoms.", "atoms_tried": 4, "largest_move_of_the_rest_Å": 1.25}], "from_the_starting_surface": [{"leaves_as": "Si(g)", "its_unpaired_electrons_in_r²SCAN+rVV10": 2, "energy_eV": {"r²SCAN+rVV10": 7.31, "RPBE": 6.17, "rev-vdW-DF2": 6.78, "HSE06": 7.17}, "methods_on_the_sign": "they agree", "bonds_cut": {"C–Si": 3}, "net_bonds_gained_by_the_rest": {"C–C": 2, "C–Si": -2}, "atoms_tried": 3, "largest_move_of_the_rest_Å": 2.42, "with_the_rest_in_its_lowest_known_form": {"about": "Another calculation reached a lower structure of the remaining atoms, by taking SiS off the surface with added S (1 in the cell). Getting there from this one may take several hops, which weren't calculated.", "energy_eV": {"r²SCAN+rVV10": 7.08, "RPBE": 5.91, "rev-vdW-DF2": 6.54, "HSE06": 6.98}}}]}, "the_modified_layer": {"about": "All in r²SCAN+rVV10, as means over each group. For the surface's own atoms, two numbers are the values before and after the modification. Bonds are judged by distance. A back bond joins two of the starting surface's atoms, other than H and terminal groups, and counts as broken once it's 25% longer or another atom has gone into it. ICOHP (more negative for a stronger covalent bond, and not a bond energy) and the bond order ICOBI come from our DFT code's own, still provisional projection, and compare only between bonds of the same elements. Bader's charges are left out where their basins are in doubt. Löwdin's depend on the projection, and show only trends.", "added_atoms": [{"atoms": "22 F, bonded to 1 Si", "height_over_those_Å": 0.77, "Bader_charge_e": -0.86, "Löwdin_charge_e": -0.45, "F–Si": {"length_Å": 1.578, "range_Å": [1.56, 1.61], "ICOHP_eV": -9.0, "ICOBI": 0.68}}, {"atoms": "2 F, bonded to 2 Si", "height_over_those_Å": 0.52, "Bader_charge_e": -0.91, "Löwdin_charge_e": -0.38, "F–Si": {"length_Å": 1.797, "range_Å": [1.74, 1.86], "ICOHP_eV": -5.39, "ICOBI": 0.41}}], "lowest_and_highest_added_atom_over_the_starting_top_Å": [-0.47, 3.67], "mean_distance_to_the_nearest_like_added_atom_Å": {"F": 2.49}, "the_surface's_atoms": [{"atoms": "6 Si, bonded to 1 F of the added atoms", "rise_Å": -0.13, "Bader_charge_e": [2.91, 2.99], "change_of_Löwdin_charge_e": 0.22, "back_bonds_an_atom": {"before": 4.0, "kept": 3.0, "broken": 1.0}, "kept_back_bonds": {"to": "C", "length_Å": [1.887, 1.858], "ICOHP_eV": [-7.04, -7.58], "ICOBI": [0.796, 0.852]}}, {"atoms": "4 Si, bonded to 2 F of the added atoms", "rise_Å": 0.39, "Bader_charge_e": [2.74, 3.11], "change_of_Löwdin_charge_e": 0.48, "back_bonds_an_atom": {"before": 3.0, "kept": 2.0, "broken": 1.0}, "kept_back_bonds": {"to": "C", "length_Å": [1.809, 1.873], "ICOHP_eV": [-8.17, -7.52], "ICOBI": [0.966, 0.826]}}, {"atoms": "4 lifted Si, bonded to 3 F of the added atoms", "rise_Å": 2.52, "Bader_charge_e": [2.76, 3.28], "change_of_Löwdin_charge_e": 0.72, "back_bonds_an_atom": {"before": 3.0, "kept": 1.0, "broken": 2.0}, "kept_back_bonds": {"to": "C", "length_Å": [1.764, 1.876], "ICOHP_eV": [-9.28, -7.22], "ICOBI": [1.121, 0.747]}}], "broken_back_bonds_in_the_cell": 18}, "levels_eV": {"about": "The edges are the highest filled and lowest empty levels on the mesh, from the vacuum over the top face. The whole slab's are often states of its untreated back, so the upper half's take only levels with a third or more of their weight above about the starting slab's middle, and can jump by 1 eV or more as a level crosses that share. They are a thin slab's, which may be surface states, and aren't the bulk's ionisation energy or electron affinity.", "edges": {"r²SCAN+rVV10": {"before": {"whole_slab": [-5.64, -4.63], "upper_half": [-5.64, -4.63]}, "after": {"whole_slab": [-6.85, -6.04], "upper_half": [-6.85, -4.74]}}, "HSE06": {"before": {"whole_slab": [-5.95, -4.39], "upper_half": [-5.95, -4.39]}, "after": {"whole_slab": [-7.38, -6.01], "upper_half": [-7.38, -4.7]}}}, "rise_of_the_vacuum_level_over_the_held_atoms'_potential": {"r²SCAN+rVV10": 1.56, "RPBE": 1.53, "rev-vdW-DF2": 1.5, "HSE06": 1.78}}, "other_structures": {"others_that_r²SCAN+rVV10_relaxed_to_within_0.01_to_0.2_eV_a_cell": 0}, "structure": {"about": "Relaxed in r²SCAN+rVV10, in Cartesian Å, and without its 64 deepest atoms.", "cell": [[10.652, 0.0, 0.0], [0.0, 10.068, 0.0], [0.0, 0.0, 29.0]], "added": ["F 6.69 7.78 14.96", "F 1.37 7.78 14.96", "F 9.76 6.62 14.83", "F 4.43 6.62 14.83", "F 4.75 9.01 13.92", "F 10.08 9.01 13.92", "F 4.41 3.84 13.86", "F 9.74 3.84 13.86", "F 6.86 4.08 13.64", "F 1.53 4.08 13.64", "F 5.75 1.73 13.41", "F 0.42 1.73 13.41", "F 2.80 2.41 12.44", "F 8.13 2.41 12.44", "F 8.70 7.35 12.41", "F 3.37 7.35 12.41", "F 7.20 9.33 12.28", "F 1.87 9.33 12.28", "F 7.70 5.39 11.12", "F 2.37 5.39 11.12", "F 3.62 0.84 10.87", "F 8.94 0.84 10.87", "F 5.10 8.43 10.82", "F 10.43 8.43 10.82"], "others": ["Si 5.41 7.59 14.08", "Si 0.08 7.59 14.08", "Si 5.65 3.26 13.08", "Si 0.32 3.26 13.08", "C 6.02 6.87 12.49", "C 0.69 6.87 12.49", "C 5.50 5.84 11.88", "C 0.17 5.84 11.88", "Si 7.39 7.86 11.69", "Si 2.06 7.86 11.69", "C 5.26 3.41 11.22", "C 10.59 3.41 11.22", "Si 8.93 2.56 11.11", "Si 3.61 2.56 11.11", "C 10.40 4.96 10.99", "C 5.08 4.96 10.99", "C 2.61 8.18 9.85", "C 7.94 8.18 9.85", "Si 6.22 2.51 9.73", "Si 0.90 2.51 9.73", "C 4.49 5.63 9.72", "C 9.82 5.63 9.72", "C 2.68 3.15 9.68", "C 8.00 3.15 9.68", "Si 4.38 7.56 9.67", "Si 9.71 7.56 9.67", "C 6.28 0.72 9.63", "C 0.95 0.72 9.63", "Si 2.77 4.98 9.63", "Si 8.10 4.98 9.63", "Si 2.55 0.00 9.61", "Si 7.87 0.00 9.61", "Si 1.74 7.55 8.24", "Si 7.07 7.55 8.24", "Si 0.03 0.02 8.23", "Si 5.36 0.02 8.23", "C 1.80 5.66 8.21", "C 7.13 5.66 8.21", "C 0.00 3.15 8.18", "C 5.33 3.15 8.18", "C 10.63 8.17 8.18", "C 5.30 8.17 8.18", "C 3.57 0.60 8.17", "C 8.90 0.60 8.17", "Si 0.04 5.02 8.17", "Si 5.36 5.02 8.17", "Si 3.56 2.49 8.15", "Si 8.89 2.49 8.15"]}, "run_times": ["r²SCAN+rVV10 relaxation of the starting surface in our DFT code, with other functionals' single points (112 atoms): 855 s on 16 vCPUs (Intel Xeon).", "r²SCAN+rVV10 relaxations of a gas in our DFT code, with other functionals' single points, 8 runs (1 to 5 atoms): 29 to 1,851 s each on 8 vCPUs (AMD EPYC).", "relaxations with the treatment undone, on the learned potential PET-MAD-S (1.6): 20 s on 16 vCPUs (Intel Xeon 6975P-C).", "r²SCAN+rVV10 relaxations of the surfaces that products leave behind, in our DFT code, with other functionals' single points, 2 runs (111 to 131 atoms): 4,092 to 5,053 s each on 16 vCPUs (AMD EPYC, Intel Xeon).", "HSE06 single points in our DFT code, from r²SCAN+rVV10's states, 2 runs (112 to 136 atoms): 55 to 125 s each on one H100.", "basin hopping on the learned potentials PET-MAD-XS and PET-MAD-S (1.6), 3 runs (136 atoms): 3,009 to 4,052 s each on 16 vCPUs (AMD EPYC, Intel Xeon).", "random changes to structures, with no calculation, 2 runs: 8 to 16 s each on 4 vCPUs (AMD EPYC).", "relaxations with a learned potential, and not DFT, 3 runs (136 atoms): 3 to 29 s each on one shared H100.", "r²SCAN+rVV10 relaxations of a coverage's candidates in our DFT code, with other functionals' single points, 2 runs (136 atoms): 3,443 to 5,026 s each on 16 vCPUs (Intel Xeon, Intel Xeon Platinum 8488C).", "a look for atoms to remove, on the learned potential PET-MAD-S (1.6): 178 s on 16 vCPUs (AMD EPYC 9755)."]}